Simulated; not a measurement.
{"about": "The threshold displacement energy is the least kinetic energy that one atom of a crystal has to be given for a defect to be left behind. It decides which ions and electrons damage the crystal in plasma etching, ion implantation and electron microscopy, and it depends strongly on the direction of the kick.", "case": "Te, bonded to 6 Sb, in Sb2Te3 (tetradymite structure), kicked in one direction (random direction 4, along [0.09 0.91 −1 −0.23], 41° from pointing at a bonded neighbour)", "series": ["Displacing Te, bonded to 6 Sb, in Sb2Te3 (tetradymite structure), as the kick's direction (indexed in hexagonal axes) changes", "Displacing an atom X, bonded to 6 A, in crystals A2X3 of the tetradymite structure, with the kick's direction fixed (random direction 4, along [0.09 0.91 −1 −0.23], 41° from pointing at a bonded neighbour), as the crystal changes"], "method": "Born–Oppenheimer molecular dynamics in r²SCAN, in VASP (plane waves to 300 eV, the PAW files Sb, Te, one mean-value k-point, no spin, and Gaussian smearing of 0.1 eV), in a cell of 140 atoms at the lattice constants of r²SCAN+rVV10. One atom of the relaxed crystal is given the kick, and our own velocity Verlet integrator moves the atoms on VASP's forces. Friction on the half of the atoms that lie farthest from the kick stands in for the rest of the crystal. A trajectory ends once every atom is back on a site of its own element, though not necessarily its first one, or once the damage has stopped changing. What is left is then relaxed, and counts as damage if an atom is still out of place and the cell lies over 0.5 eV above the perfect one. The kick is raised in strides of 20%, or more while no atom gets far, and the first stride that leaves damage is halved. Where an atom first went over 1.8 bonds and came back, at under two thirds of the threshold, the kicks 9.5% on either side are tried too. This is the bulk crystal, in which the next layer stops an atom that would leave a monolayer.", "limits": "The nuclei are classical and start at rest, with no thermal or zero-point motion, which would blur the threshold. The electrons stay in their lowest state without spin, so excited states and doping play no part. The cell as a whole is neutral, though a vacancy and an interstitial in it can take opposite charges. Damage counts as lasting if it's still there at the end, however small the barrier to its healing, so much of it may not survive at room temperature. A stronger kick doesn't always leave more damage, and a narrow window of damage can be missed between the kicks that were tried, or below them.", "tests_of_the_method": "The cell's size, the friction and the rules for ending a trajectory were tested without DFT, on 180 thresholds in eight classical models of Si, diamond, SiC, GaN, CdTe, quartz and MgO, against longer runs in cells of about 4,000 atoms with no friction, and with the damage relaxed in both. Of the thresholds for any damage, 60% were the same and 86% within 20%, but 8% differed by over a factor of 1.5, and those for a vacancy and an interstitial did about as well. In the same models a search in steps of 9.5% found a lower window of damage in a tenth of the cases, a median 30% lower. The PAW files' errors at short range are from two free atoms' energy in r²SCAN, in VASP at 400 eV, less that with all electrons, in PySCF. Of 24 relaxed vacancy–interstitial pairs that were drawn at random (in Al2O3, AlN, GaAs, Ge, MgO, Si3N4, SiC, SiGe, SiO2), and run for 0.5 ps at about 250 K, 24 lasted. ", "lab_check": "In crystals of this sort these thresholds haven't been checked against measurements. In oxides, the same method's least thresholds for O came out 60% and 72% under two measured ones.", "crystal_in_r²SCAN": {"name": "Sb2Te3 (tetradymite structure)", "axes_in_which_directions_are_indexed_Å": {"a": [4.286, 0.0, 0.0], "b": [-2.143, 3.712, 0.0], "c": [0.0, 0.0, 31.085]}, "volume_per_atom_Å³": 32.96, "masses_Da": {"Sb": 121.76, "Te": 127.6}, "shortest_distance_between_the_supercell's_images_Å": 17.2, "the_struck_atom's_bonds_Å": {"Sb": [3.16, 3.16, 3.17, 3.17, 3.17, 3.18]}, "note": "The cell, and so its axes and volume, are r²SCAN+rVV10's.", "the_struck_atom's_Bader_charge": -0.49, "mean_Bader_charges": {"Sb": 0.59, "Te": -0.39}}, "direction": {"name": "random direction 4, along [0.09 0.91 −1 −0.23], 41° from pointing at a bonded neighbour", "unit_vector": [0.06, 0.703, -0.708], "atoms_near_its_line": [{"element": "Sb", "ahead_Å": 0.35, "aside_Å": 3.15}, {"element": "Sb", "ahead_Å": 2.15, "aside_Å": 2.34}, {"element": "Sb", "ahead_Å": 2.41, "aside_Å": 2.07}, {"element": "Te", "ahead_Å": 4.35, "aside_Å": 0.88}, {"element": "Sb", "ahead_Å": 4.88, "aside_Å": 2.14}]}, "threshold_displacement_energy_in_r²SCAN": {"for_any_lasting_damage": {"eV": 16.4, "between_eV": [15.7, 17.2]}, "for_a_vacancy_and_an_interstitial": {"eV": 16.4, "between_eV": [15.7, 17.2]}, "about": "Each is the middle of the two kicks that it lies between. The second needs an empty site: one that is left over when as many sites as possible are each given an atom of their own, within 0.8 of their shortest bond, or 0.65 for an atom of another element that has a nearer site. The second is usually sought up to three times the first, or 153 eV. The first also counts switched bonds and swapped atoms, if they cost over 0.5 eV. Either counts damage among any of the crystal's elements, and not only the struck one."}, "kicks_tried_in_r²SCAN": [{"kick_eV": 6.91, "outcome": "no damage: the crystal healed", "farthest_move_of_the_struck_atom_Å": 1.8, "most_kinetic_energy_of_another_atom_eV": 1.0, "fs": 318, "steps": 50, "drift_in_energy_as_percent_of_the_kick": -0.3}, {"kick_eV": 9.95, "outcome": "no damage: the crystal healed as it was relaxed", "farthest_move_of_the_struck_atom_Å": 2.72, "most_kinetic_energy_of_another_atom_eV": 1.6, "fs": 688, "steps": 102, "drift_in_energy_as_percent_of_the_kick": -0.3}, {"kick_eV": 11.9, "outcome": "no damage: the crystal healed", "farthest_move_of_the_struck_atom_Å": 3.42, "most_kinetic_energy_of_another_atom_eV": 1.9, "fs": 861, "steps": 127, "drift_in_energy_as_percent_of_the_kick": -0.3}, {"kick_eV": 14.3, "outcome": "no damage: the crystal healed", "farthest_move_of_the_struck_atom_Å": 3.95, "most_kinetic_energy_of_another_atom_eV": 2.2, "fs": 1371, "steps": 198, "drift_in_energy_as_percent_of_the_kick": -0.4}, {"kick_eV": 15.7, "outcome": "no damage: the crystal healed", "farthest_move_of_the_struck_atom_Å": 4.19, "most_kinetic_energy_of_another_atom_eV": 2.8, "fs": 1593, "steps": 230, "drift_in_energy_as_percent_of_the_kick": -0.5}, {"kick_eV": 17.2, "outcome": "damage (empty sites: 1 Te; atoms midway into an empty site, as part of a split vacancy: 1 Sb; atoms between sites or sharing one: 2 Te)", "farthest_move_of_the_struck_atom_Å": 4.47, "most_kinetic_energy_of_another_atom_eV": 3.6, "stored_energy_eV": 3.41, "fs": 1380, "steps": 204, "drift_in_energy_as_percent_of_the_kick": -0.3}], "course_of_the_weakest_damaging_kick_in_r²SCAN": {"kick_eV": 17.2, "columns": ["fs", "the struck atom's distance from its site, Å", "its kinetic energy, eV", "the cell's potential energy, eV"], "rows": [[7.4, 0.38, 16.9, 0.3], [11.87, 0.6, 16.39, 0.8], [16.41, 0.82, 15.57, 1.62], [23.5, 1.16, 13.65, 3.45], [36.8, 1.71, 9.29, 6.81], [53.2, 2.25, 6.0, 7.11], [80.01, 2.85, 2.45, 7.16], [119.78, 3.28, 0.25, 8.86], [180.48, 3.53, 0.53, 12.49], [262.98, 4.27, 1.25, 11.26], [397.98, 4.0, 0.19, 11.15], [592.98, 3.71, 0.18, 9.88], [885.48, 3.94, 0.13, 7.66], [1320.48, 3.83, 0.14, 6.1]], "highest_potential_energy": {"eV": 12.69, "as_percent_of_the_kick": 74, "fs": 285.5, "the_struck_atom's_distance_from_its_site_Å": 4.46}, "most_kinetic_energy_of_another_atom": {"element": "Te", "eV": 3.62, "fs": 95.1}, "closest_approaches_Å": {"Sb–Sb": 2.68, "Sb–Te": 2.31, "Te–Te": 2.28}, "error_of_the_PAW_files_for_two_free_atoms_that_close_as_percent_of_the_kick": {"Sb–Te": 0.0, "Te–Te": -0.1}}, "what_it_leaves_in_r²SCAN": {"kick_eV": 17.2, "the_struck_atom_ends": "on another site of its own element, 3.9 Å from its start", "empty_sites": [{"element": "Te", "from_the_struck_atom's_site_Å": 0.0}], "atoms_out_of_place": 3, "those_atoms": [{"atom": "another Te (number 33)", "moved_Å": 2.64, "nearest_site": "Te", "from_that_site_Å": 1.73, "from_the_nearest_empty_site_or_its_periodic_image_Å": 7.03, "shares_that_site_with_number": 139, "neighbours_Å": [["Te", 2.74], ["Sb", 2.89], ["Te", 3.16], ["Te", 3.2]]}, {"atom": "another Sb (number 1)", "moved_Å": 1.51, "nearest_site": "Sb", "from_that_site_Å": 1.51, "from_the_nearest_empty_site_or_its_periodic_image_Å": 1.75, "neighbours_Å": [["Te", 2.87], ["Te", 2.87], ["Sb", 3.12], ["Sb", 3.34], ["Te", 3.45]], "note": "It's the middle of a split vacancy."}, {"atom": "another Te (number 139)", "moved_Å": 1.17, "nearest_site": "Te", "from_that_site_Å": 1.17, "from_the_nearest_empty_site_or_its_periodic_image_Å": 8.0, "shares_that_site_with_number": 33, "neighbours_Å": [["Te", 2.74], ["Sb", 2.93], ["Sb", 3.05], ["Te", 3.38], ["Te", 3.39]]}], "atoms_that_took_a_like_atom's_site": 1, "stored_energy_eV": 3.41, "stored_as_percent_of_the_kick": 20}, "energies_by_method": {"about": "Single points in VASP, without spin, on the r²SCAN structures from the kick of 17.2 eV, each less the perfect cell's energy in the same method. They show how far the methods agree on the energies behind the threshold, and aren't thresholds themselves.", "potential_energy_of_its_highest_frame": {"r²SCAN": {"eV": 12.69}, "PBEsol": {"eV": 11.72, "percent_over_r²SCAN": -7.7}, "RPBE": {"eV": 12.52, "percent_over_r²SCAN": -1.4}, "HSE06": {"eV": 11.72, "percent_over_r²SCAN": -7.7}, "with_other_settings": {"r²SCAN on four k-points": {"eV": 12.59, "percent_over_r²SCAN": -0.9}}, "the_methods_agree_on_its_sign": true}, "energy_stored_in_the_relaxed_damage": {"r²SCAN": {"eV": 3.42}, "PBEsol": {"eV": 3.19, "percent_over_r²SCAN": -6.6}, "RPBE": {"eV": 3.39, "percent_over_r²SCAN": -0.8}, "HSE06": {"eV": 2.97, "percent_over_r²SCAN": -13.1}, "with_other_settings": {"r²SCAN on four k-points": {"eV": 3.33, "percent_over_r²SCAN": -2.6}}, "the_methods_agree_on_its_sign": true}, "spin": "In r²SCAN, a start from parallel moments on the atoms around the damage finds no lower state with spin."}, "projectiles_from_r²SCAN's_threshold_for_any_damage": {"about": "The least energy with which each could hand a free atom of this element 16.4 eV, in one head-on collision. These aren't a real ion's thresholds: it loses energy on its way in and pushes on several atoms at once, but in a compound can hand on more by way of another element's atom.", "ions_eV": {"H": 527.0, "He": 139.0, "B": 56.9, "F": 36.3, "Ar": 22.6, "As": 17.6, "Xe": 16.4}, "electron_keV": 601.0}, "structures": {"about": "Lengths are in Å, positions are Cartesian, and atoms are counted from 0.", "primitive_cell": {"symbols": ["Sb", "Sb", "Te", "Te", "Te"], "cell": [[2.1429, 1.2372, 10.3616], [-2.1429, 1.2372, 10.3616], [0.0, -2.4744, 10.3616]], "positions": [[0.0, 0.0, 12.3389], [0.0, 0.0, 18.7458], [0.0, 0.0, 0.0], [0.0, 0.0, 6.6796], [0.0, 0.0, 24.4051]]}, "struck_atom_of_the_primitive_cell": 2, "supercell_in_primitive_vectors": [[-4, 1, 2], [0, 3, -4], [0, -4, 3]], "struck_atom_of_the_supercell": {"number": 2, "starts_at": [-2.142, -13.61, -20.718]}, "supercell_after_the_kick_of_17.2_eV": {"symbols": ["Sb", "Sb", "Te", "Te", "Te", "Sb", "Sb", "Te", "Te", "Te", "Sb", "Sb", "Te", "Te", "Te", "Sb", "Sb", "Te", "Te", "Te", "Sb", "Sb", "Te", "Te", "Te", "Sb", "Sb", "Te", "Te", "Te", "Sb", "Sb", "Te", "Te", "Te", "Sb", "Sb", "Te", "Te", "Te", "Sb", "Sb", "Te", "Te", "Te", "Sb", "Sb", "Te", "Te", "Te", "Sb", "Sb", "Te", "Te", "Te", "Sb", "Sb", "Te", "Te", "Te", "Sb", "Sb", "Te", "Te", "Te", "Sb", "Sb", "Te", "Te", "Te", "Sb", "Sb", "Te", "Te", "Te", "Sb", "Sb", "Te", "Te", "Te", "Sb", "Sb", "Te", "Te", "Te", "Sb", "Sb", "Te", "Te", "Te", "Sb", "Sb", "Te", "Te", "Te", "Sb", "Sb", "Te", "Te", "Te", "Sb", "Sb", "Te", "Te", "Te", "Sb", "Sb", "Te", "Te", "Te", "Sb", "Sb", "Te", "Te", "Te", "Sb", "Sb", "Te", "Te", "Te", "Sb", "Sb", "Te", "Te", "Te", "Sb", "Sb", "Te", "Te", "Te", "Sb", "Sb", "Te", "Te", "Te", "Sb", "Sb", "Te", "Te", "Te"], "cell": [[-10.7144, -8.6604, -10.3616], [-6.4286, 13.6091, -10.3616], [8.5715, -12.3719, -10.3616]], "positions": [[-2.14, -13.61, -8.45], [-3.11, -14.5, -1.25], [-1.87, -11.42, -23.98], [-2.16, -13.6, -14.01], [-2.09, -13.6, 3.76], [-4.04, -9.77, -8.34], [-4.23, -9.94, -1.8], [-4.26, -9.95, -20.68], [-4.32, -9.9, -14.02], [-4.28, -10.06, 3.61], [-6.47, -6.17, -8.49], [-6.46, -6.21, -1.99], [-6.42, -6.18, -20.68], [-6.43, -6.16, -14.01], [-6.42, -6.22, 3.69], [-6.47, -8.69, 1.92], [-6.43, -8.67, 8.39], [-6.4, -8.67, -10.32], [-6.39, -8.68, -3.58], [-6.42, -8.55, 14.02], [-8.56, -2.43, -8.34], [-8.58, -2.45, -1.92], [-8.57, -2.48, -20.7], [-8.53, -2.33, -13.88], [-8.57, -2.45, 3.67], [-8.57, -4.92, 2.03], [-8.54, -4.96, 8.45], [-8.59, -4.9, -10.39], [-8.58, -4.96, -3.66], [-8.67, -4.89, 13.96], [-10.67, 1.18, -8.31], [-10.75, 1.27, -1.94], [-10.72, 1.26, -20.7], [-11.31, 2.51, -16.27], [-10.41, 1.29, 3.6], [-2.12, -6.09, -8.31], [-2.13, -6.24, -2.0], [-2.14, -6.2, -20.72], [-2.17, -6.18, -14.07], [-2.18, -6.19, 3.68], [-2.12, -8.77, 1.85], [-2.15, -8.63, 8.33], [-2.07, -8.61, -10.4], [-2.15, -8.73, -3.67], [-2.08, -8.66, 14.08], [-4.32, -2.4, -8.49], [-4.34, -2.48, -2.02], [-4.3, -2.45, -20.7], [-4.29, -2.49, -14.07], [-4.3, -2.45, 3.66], [-4.31, -4.96, 2.03], [-4.29, -4.91, 8.34], [-4.25, -4.96, -10.35], [-4.33, -4.95, -3.68], [-4.26, -4.96, 14.1], [-6.37, 1.24, -8.34], [-6.44, 1.29, -2.02], [-6.42, 1.27, -20.75], [-6.4, 1.2, -14.05], [-6.32, 1.29, 3.64], [-6.42, -1.23, 1.93], [-6.46, -1.19, 8.29], [-6.37, -1.25, -10.29], [-6.46, -1.22, -3.69], [-6.39, -1.23, 14.05], [-8.38, 2.56, 1.95], [-8.53, 2.36, 8.25], [-8.53, 2.44, -10.3], [-8.6, 2.51, -3.69], [-8.57, 2.47, 14.04], [2.14, -8.73, 1.95], [2.14, -8.66, 8.36], [2.21, -8.59, -10.46], [2.2, -8.65, -3.7], [2.28, -8.6, 13.96], [-0.06, -2.47, -8.36], [-0.04, -2.49, -1.99], [-0.05, -2.49, -20.75], [0.03, -2.45, -14.01], [-0.15, -2.42, 3.58], [-0.14, -5.0, 1.91], [-0.02, -4.99, 8.5], [-0.02, -4.96, -10.33], [0.01, -4.97, -3.67], [0.0, -4.97, 14.08], [-2.13, 1.24, -8.41], [-2.15, 1.26, -2.09], [-2.19, 1.27, -20.77], [-2.1, 1.24, -14.03], [-2.15, 1.25, 3.63], [-2.23, -1.22, 1.9], [-2.09, -1.22, 8.4], [-2.12, -1.25, -10.33], [-2.19, -1.25, -3.71], [-2.15, -1.25, 14.06], [-4.24, 2.47, 1.87], [-4.25, 2.46, 8.36], [-4.27, 2.41, -10.39], [-4.3, 2.52, -3.76], [-4.28, 2.47, 14.07], [-6.46, 6.25, 1.96], [-6.42, 6.17, 8.4], [-6.45, 6.16, -10.37], [-6.41, 6.24, -3.68], [-6.52, 6.06, 13.97], [6.44, -8.64, 2.08], [6.37, -8.58, 8.29], [6.46, -8.61, -10.42], [6.45, -8.65, -3.66], [6.45, -8.67, 14.09], [4.11, -5.05, 1.94], [4.39, -5.15, 8.49], [4.26, -4.97, -10.31], [4.29, -4.95, -3.65], [4.28, -4.96, 14.13], [1.96, -1.12, 1.84], [2.18, -1.25, 8.5], [2.15, -1.23, -10.29], [2.14, -1.25, -3.67], [2.15, -1.23, 14.05], [-0.02, 2.53, 1.97], [0.0, 2.47, 8.36], [0.02, 2.49, -10.34], [0.0, 2.39, -3.76], [0.01, 2.5, 14.11], [-0.02, -0.01, 12.37], [-0.03, 0.0, 18.72], [-0.1, 0.06, -0.09], [0.05, -0.03, 6.71], [-0.02, 0.01, 24.35], [-2.1, 6.22, 2.03], [-2.12, 6.23, 8.43], [-2.14, 6.17, -10.34], [-2.14, 6.22, -3.77], [-2.16, 6.22, 14.0], [-4.31, 9.88, 2.06], [-4.32, 9.88, 8.4], [-4.34, 9.9, -10.4], [-4.22, 9.78, -3.41], [-5.38, 9.52, 14.21]]}}, "run_times": ["r²SCAN+rVV10 relaxation of the crystal's own cell in VASP (5 atoms): 5,179 s on 16 vCPUs (AMD EPYC).", "r²SCAN relaxation in VASP (140 atoms): 598 s on 32 vCPUs (AMD EPYC).", "a leg of a r²SCAN trajectory in VASP, 17 runs (140 atoms): 300 to 3,811 s each on 32 vCPUs (AMD EPYC, Intel Xeon).", "r²SCAN relaxation after a trajectory, in VASP, 2 runs (140 atoms): 650 to 785 s each on 32 vCPUs (AMD EPYC, Intel Xeon).", "single points in VASP (r²SCAN, PBEsol, RPBE), 3 runs (140 atoms): 188 to 303 s each on 32 vCPUs (AMD EPYC, Intel Xeon).", "single point in VASP (r²SCAN), 4 runs (140 atoms): 505 to 877 s each on 32 vCPUs (AMD EPYC, Intel Xeon).", "single points in VASP (r²SCAN, HSE06), 3 runs (140 atoms): 2,961 to 4,995 s each on 32 vCPUs (AMD EPYC, Intel Xeon).", "r²SCAN single point in VASP, with Bader's charges by critic2 (140 atoms): 302 s on 32 vCPUs (Intel Xeon)."]}